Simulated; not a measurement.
{"formula": "HfFe6Ge6", "space_group": "P6/mmm", "property": "phonon spectrum", "method": {"name": "harmonic phonons by finite displacements in r²SCAN", "program": "The DFT code for the forces and phonopy 4.13 for the interpolation, with our own scripts for the force constants and sums", "known_error": "In our tests on crystals that r²SCAN makes magnetic metals, the highest optical frequency at Γ, without any longitudinal shift, was typically 4% from the measured one and at worst 19% (12 crystals), but it gave a stable ferromagnet (hcp Co) a large imaginary mode in two programs."}, "notes": ["The force constants are from frozen waves at 8 distinct wavevectors, on a superlattice that is at least 16 Å across.", "The k-mesh stands for a supercell 40 Å across, and not the 48 or more that we aim at in a metal, to keep within our limits on one calculation's memory and time.", "The electrons are smeared by 0.15 eV, which weakens any anomaly that comes from the Fermi surface.", "The sums over the modes are given whether or not the crystal survives to each temperature, and leave out anharmonicity, thermal expansion, the electrons' part and the spins' part.", "The k-points can move a metal's low modes far: in our tests a denser mesh raised one by half in one metal, and made a large imaginary one real in another.", "An instability that the Fermi surface causes between the calculated wavevectors could be missed, as could a weak one to a uniform strain.", "The Debye temperature is that of a Debye spectrum with the same mean frequency, and can lie far from the usual one, which rests on the sound waves.", "The dispersion's lines are in the reciprocal axes of the conventional cell, and run from Γ up to the wave that doubles the primitive cell. A point with * is interpolated, which is least sure for the lowest branches, and can make a real mode imaginary.", "The values leave out spin–orbit coupling.", "The remaining notes are on the crystal's structure and ground state.", "r²SCAN can give a metal moments that are too large, or that the real one lacks, and can choose the wrong order."], "caution": "Some of these results are doubtful; see the notes after them.", "structure": {"cell": {"a": 5.058, "c": 8.106}, "sites": [["Hf", "1a", 0, 0, 0], ["Fe", "6i", 0.5, 0, 0.2499], ["Ge", "2c", "1/3", "2/3", 0], ["Ge", "2d", "1/3", "2/3", 0.5], ["Ge", "2e", 0, 0, 0.3379]], "relaxed_in": "r²SCAN", "starting_structure": "a measured one from the Crystallography Open Database"}, "values": {"has_imaginary_modes": false, "highest_frequency_cm-1": 329, "optical_frequencies_at_gamma_cm-1": [88, 88, 103, 117, 117, 133, 133, 134, 134, 160, 160, 168, 168, 175, 176, 176, 186, 186, 192, 201, 205, 210, 223, 235, 236, 241, 241, 254, 254, 258, 258, 286, 286, 297, 317, 329], "frequencies_at_zone_boundary_cm-1": {"A": [54, 54, 57, 57, 97, 122, 122, 132, 132, 133, 144, 144, 148, 149, 149, 159, 159, 165, 177, 177, 185, 185, 195, 200, 215, 216, 228, 255, 255, 255, 255, 265, 265, 270, 270, 294, 303, 312, 320], "M": [77, 94, 102, 115, 115, 121, 122, 129, 130, 142, 142, 144, 145, 153, 158, 161, 162, 163, 164, 182, 190, 191, 192, 215, 216, 223, 228, 228, 229, 230, 249, 253, 263, 280, 282, 283, 287, 303, 311], "L": [95, 96, 104, 114, 117, 122, 125, 129, 131, 135, 143, 145, 148, 151, 155, 162, 164, 164, 177, 179, 184, 194, 199, 213, 218, 223, 226, 226, 235, 241, 241, 256, 257, 260, 263, 294, 301, 308, 309]}, "dispersion_cm-1": {"(ζ, 0, 0)": {"ζ = 0": [0, 0, 0, 88, 88, 103, 117, 117, 133, 133, 134, 134, 160, 160, 168, 168, 175, 176, 176, 186, 186, 192, 201, 205, 210, 223, 235, 236, 241, 241, 254, 254, 258, 258, 286, 286, 297, 317, 329], "ζ = 1/4": [53, 60, 95, 95, 104, 111, 124, 125, 126, 131, 138, 138, 146, 147, 170, 173, 174, 178, 182, 183, 185, 193, 196, 198, 205, 218, 231, 233, 240, 247, 254, 256, 260, 266, 276, 284, 292, 311, 323], "ζ = 1/2": [77, 94, 102, 115, 115, 121, 122, 129, 130, 142, 142, 144, 145, 153, 158, 161, 162, 163, 164, 182, 190, 191, 192, 215, 216, 223, 228, 228, 229, 230, 249, 253, 263, 280, 282, 283, 287, 303, 311]}, "(ζ, ζ, 0)": {"ζ = 0": [0, 0, 0, 88, 88, 103, 117, 117, 133, 133, 134, 134, 160, 160, 168, 168, 175, 176, 176, 186, 186, 192, 201, 205, 210, 223, 235, 236, 241, 241, 254, 254, 258, 258, 286, 286, 297, 317, 329], "ζ = 1/3*": [78, 101, 103, 103, 121, 121, 128, 131, 131, 132, 142, 142, 148, 148, 163, 164, 168, 168, 183, 183, 198, 198, 199, 205, 205, 205, 212, 219, 221, 234, 257, 257, 277, 277, 279, 291, 291, 300, 300], "ζ = 1/2": [77, 94, 102, 115, 115, 121, 122, 129, 130, 142, 142, 144, 145, 153, 158, 161, 162, 163, 164, 182, 190, 191, 192, 215, 216, 223, 228, 228, 229, 230, 249, 253, 263, 280, 282, 283, 287, 303, 311]}, "(0, 0, ζ)": {"ζ = 0": [0, 0, 0, 88, 88, 103, 117, 117, 133, 133, 134, 134, 160, 160, 168, 168, 175, 176, 176, 186, 186, 192, 201, 205, 210, 223, 235, 236, 241, 241, 254, 254, 258, 258, 286, 286, 297, 317, 329], "ζ = 1/4*": [28, 28, 62, 78, 78, 113, 120, 120, 133, 133, 137, 137, 160, 160, 160, 160, 167, 177, 177, 185, 185, 189, 193, 203, 206, 221, 222, 250, 250, 254, 254, 257, 257, 272, 281, 281, 303, 313, 326], "ζ = 1/2": [54, 54, 57, 57, 97, 122, 122, 132, 132, 133, 144, 144, 148, 149, 149, 159, 159, 165, 177, 177, 185, 185, 195, 200, 215, 216, 228, 255, 255, 255, 255, 265, 265, 270, 270, 294, 303, 312, 320]}}, "density_of_states": {"bin_width_cm-1": 20, "percent_of_modes": [0, 0, 1, 2, 5, 7, 12, 11, 11, 10, 7, 7, 10, 6, 4, 6, 1]}, "mean_frequency_cm-1": 189, "mean_frequency_by_element_cm-1": {"Hf": 111, "Fe": 220, "Ge": 170}, "debye_temperature_of_the_mean_frequency_K": 362, "widest_gap_cm-1": 0, "zero_point_energy_meV_per_atom": 35.1, "vibrational_free_energy_meV_per_atom": {"50 K": 35, "100 K": 32, "200 K": 17, "298 K": -9, "600 K": -132, "1000 K": -353}, "vibrational_entropy_J_per_K_mol_atoms": {"50 K": 1.9, "100 K": 8.4, "200 K": 21.0, "298 K": 29.9, "600 K": 46.6, "1000 K": 59.2}, "isochoric_heat_capacity_J_per_K_mol_atoms": {"50 K": 5.1, "100 K": 14.2, "200 K": 21.2, "298 K": 23.1, "600 K": 24.5, "1000 K": 24.8}, "isochoric_specific_heat_at_298_K_J_per_g_K": 0.317, "mean_on_site_force_constant_N_per_m": {"Hf": 144, "Fe": 170, "Ge": 139}, "rms_displacement_along_one_axis_at_298_K_Å": {"Hf": 0.067, "Fe": 0.065, "Ge": 0.072}, "rms_displacement_along_one_axis_at_0_K_Å": {"Hf": 0.031, "Fe": 0.039, "Ge": 0.039}, "rms_displacement_by_axis_at_298_K_Å": {"Hf": {"c": 0.07, "perpendicular to c": 0.065}, "Fe": {"c": 0.063, "perpendicular to c": 0.065}, "Ge": {"c": 0.062, "perpendicular to c": 0.077}}}, "ground_state": {"method": "r²SCAN", "program": "dft", "energy_above_hull_meV_per_atom": 0, "magnetic_order": "antiferromagnetic"}, "notes_on_the_results": {"notes": ["The zone's boundary is listed only where a wave doubles the cell. The softest mode there has 48% of its kinetic energy on Hf, 33% on Ge and 20% on Fe, and moves the atoms mostly perpendicular to c. Hf moves furthest.", "The spectrum has no gap wider than 6 cm⁻¹.", "It's calculated as a metal, without LO–TO splitting, so if the real crystal has a gap, the top of each band of modes may be too low.", "The forces are those of its calculated antiferromagnetic order at 0 K."]}, "run_times": {"this_property": ["r²SCAN single point (13 atoms, 384 k-points, spin-polarised): 76 s on 4 vCPUs (AMD EPYC).", "r²SCAN single point, 52 runs (spin-polarised): from 65 s (13 atoms, 384 k-points) to 12 min (52 atoms, 96 k-points) on 16 vCPUs, summing to 3.7 h.", "phonopy, phonon spectrum and thermal properties from given force constants (13 atoms): 2 s on 4 vCPUs (AMD EPYC).", "phonopy, phonon density of states from given force constants (13 atoms): 2 s on 4 vCPUs (AMD EPYC).", "phonopy, phonon dispersion from given force constants (13 atoms): 2 s on 4 vCPUs (AMD EPYC).", "Together these used 59 vCPU-hours."]}}